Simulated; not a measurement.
{"formula": "AgIn2Ga5", "space_group": "P2_1/m", "property": "orbital make-up of the electronic states", "method": {"name": "r²SCAN, with Löwdin's projections of the states", "program": "our DFT code", "known_error": "In our tests on 61 crystals, our DFT code and VASP agreed within 0.05 eV on a centre and 1 point on a share nine times in ten, but another choice of orbitals often changes a share by 10 to 60% of itself, and typically moves a centre by 0.1 eV, or by 0.3 for an early metal's d and 0.7 for a metal's p."}, "notes": ["Our DFT code projects the states on free atoms' orbitals, made orthogonal by Löwdin's method, and our own script averages over energy, so counts and shares are approximate.", "A shell's centre is the mean energy of the middle 80% of its filled states, over all its element's atoms, and its marks are the means around their 10% and 90% points. Its count includes its share of the bonds, so a formally empty shell has one too.", "Energies are from the Fermi level, and states are counted down to −12 eV, or −17 for In 5s, In 5p, Ga 4s and Ga 4p. A shell may have gaps between its marks, so its centre is a mean and needn't be a level. Weight in a distant band can pull a mark far out, and the centre too.", "Densities of states are of both spins, and are converged to about 5%, except beside narrow peaks and in dips. Those at the Fermi level are averaged over about 0.1 eV, so beside a steep edge they take in its tail.", "The rest of the states lies in shells that aren't named, such as most elements' outer s, or in no orbital, as between the atoms. Most metals' empty p shells aren't projected on, so their neighbours' counts and shares take in part of that weight.", "These states are calculated without spin–orbit coupling, which would split In 5p."], "structure": {"cell": {"a": 4.064, "b": 9.656, "c": 8.541, "beta": 103.25}, "sites": [["Ag", "2e", 0.4577, 0.25, 0.9202], ["In", "2a", 0, 0, 0], ["In", "2e", 0.8221, 0.25, 0.6459], ["Ga", "2e", 0.6199, 0.25, 0.2285], ["Ga", "4f", 0.2002, 0.1129, 0.3969], ["Ga", "4f", 0.3532, 0.0342, 0.7116]], "relaxed_in": "r²SCAN", "starting_structure": "a calculated one from the Alexandria database"}, "values": {"filled_shells": {"Ag 4d": {"electrons_per_atom": 9.7, "centre_eV": -5.2, "lower_mark_eV": -5.9, "upper_mark_eV": -4.1}, "In 5s": {"electrons_per_atom": 1.3, "centre_eV": -4.22, "lower_mark_eV": -8.1, "upper_mark_eV": -0.9}, "In 5p": {"electrons_per_atom": 1.5, "centre_eV": -3.81, "lower_mark_eV": -8.9, "upper_mark_eV": -0.6}, "Ga 4s": {"electrons_per_atom": 1.2, "centre_eV": -5.85, "lower_mark_eV": -10.0, "upper_mark_eV": -1.4}, "Ga 4p": {"electrons_per_atom": 2.0, "centre_eV": -3.92, "lower_mark_eV": -8.7, "upper_mark_eV": -0.6}}, "states_at_the_fermi_level_per_eV_per_atom": 0.4, "mean_states_per_eV_per_atom_in_ranges_from_the_fermi_level": {"−1.5 to 0 eV": 0.38, "−0.3 to 0 eV": 0.38, "0 to 0.3 eV": 0.35, "0 to 1.5 eV": 0.35}, "shares_at_the_fermi_level_percent": {"Ga 4p": 51, "In 5p": 19, "Ga 4s": 13, "In 5s": 10, "Ag 4d": 2, "the rest": 5}, "states_at_the_fermi_level_per_eV_per_atom_of_its_element": {"Ag 4d": 0.061, "In 5s": 0.15, "In 5p": 0.31, "Ga 4s": 0.084, "Ga 4p": 0.33}}, "ground_state": {"method": "r²SCAN", "program": "our DFT code", "energy_above_hull_meV_per_atom": 100, "magnetic_order": "none"}, "notes_on_the_results": {"notes": ["Within 1.5 eV of the Fermi level the density of states, per eV and atom and averaged over about 0.1 eV, is highest (0.42) at −0.95 eV. Within 1.5 eV of the Fermi level it is lowest (0.31) at +0.45 eV."]}, "run_times": {"this_property": ["Our DFT code, r²SCAN single point with density of states (16 atoms, 180 k-points, 952-point k-mesh for the density of states): 77 s on 16 vCPUs (AMD EPYC)."]}}